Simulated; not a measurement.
{"formula": "KDyP4O12", "space_group": "C2/c", "property": "band gap under pressure", "method": {"name": "r²SCAN, from cells of slightly less and more volume with the shape and atoms relaxed, at 0 K", "program": "our DFT code", "known_error": "In our tests of r²SCAN on nine mostly stiff crystals without moments, the gap's dE/d ln V was on average 1.0 eV from the measured one and its dE/dP 7 meV per GPa, though a soft crystal's error per GPa can be many times that; none of those tests used our PAW files with 4f in the core."}, "notes": ["With 4f held in the core, the band edges are those of the other electrons, and the real crystal may have a 4f level between them.", "The remaining notes are on the crystal's structure and ground state.", "Dy is calculated as trivalent, with its 4f electrons held in the core, so their moment and levels are left out. Its PAW file is pslibrary's, regenerated with an added f projector that was set by agreement with VASP.", "The gap in r²SCAN is usually too narrow, but the 4f levels that are left out, above all Pr's and Tb's, can really lie inside a wide gap, and make the real one narrower still."], "values": {"gap_slope_with_pressure_meV_per_GPa": 126, "gap_slope_with_log_volume_eV": -4.71, "least_direct_gap_slope_with_log_volume_eV": -4.56, "hydrostatic_bulk_modulus_GPa": 37.3}, "structure": {"cell": {"a": 7.808, "b": 12.318, "c": 10.427, "beta": 111.04}, "sites": [["K", "4e", 0, 0.1838, 0.25], ["Dy", "4e", 0, 0.8808, 0.25], ["P", "8f", 0.0427, 0.3283, 0.9976], ["P", "8f", 0.2193, 0.4767, 0.4396], ["O", "8f", 0.0567, 0.2418, 0.601], ["O", "8f", 0.068, 0.4288, 0.9105], ["O", "8f", 0.0982, 0.3707, 0.4324], ["O", "8f", 0.1455, 0.0107, 0.4177], ["O", "8f", 0.2132, 0.3, 0.1146], ["O", "8f", 0.2195, 0.0284, 0.6789]], "relaxed_in": "r²SCAN", "starting_structure": "a measured one from the Crystallography Open Database"}, "ground_state": {"method": "r²SCAN", "program": "our DFT code", "energy_above_hull_meV_per_atom": 0, "band_gap_eV": 6.29, "magnetic_order_without_4f_moments": "none"}, "notes_on_the_results": {"notes": ["With 2% less and more volume (steps of 0.02 in ln V), and the shape and atoms relaxed, the pressure changes by +0.80 and −0.70 GPa, which is a bulk modulus of 37.3 GPa. Each 1% of volume changes a by 0.34%, b by 0.49% and c by 0.21%, and the angles too.", "The r²SCAN gap changes by +91 meV when squeezed and by −97 meV when stretched, so dE/d ln V is −4.71 eV and dE/dP is 126.3 meV per GPa.", "The least direct gap changes by +91 meV when squeezed and by −91 meV when stretched, so its dE/d ln V is −4.56 eV and its dE/dP is 122.1 meV per GPa."]}, "run_times": {"this_property": ["Our DFT code, r²SCAN relaxation in a fixed cell, 7 runs (36 atoms, 100 k-points): from 26 s (2 steps) to 65 s (7 steps) on 16 vCPUs (AMD EPYC), summing to 5.7 min.", "Our DFT code, r²SCAN single point with band energies, 3 runs (36 atoms): from 15 s to 20 s (both of those: 24 k-points, bands at 50 k-points) on 16 vCPUs (AMD EPYC), summing to 52 s.", "Together these used 1.8 vCPU-hours."]}}